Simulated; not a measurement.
{"formula": "AuGa2", "space_group": "Fm-3m", "property": "the elastic constants, and the bulk, shear and Young's moduli", "method": {"name": "small strains, starting from the crystal as relaxed in r²SCAN", "program": "VASP 6.6.1", "run_in": "r²SCAN", "as_run": ["VASP strained the relaxed crystal, in r²SCAN."], "in_general": "The cell is strained slightly along each independent direction, its atoms are relaxed, and the elastic constants are read from the stresses, in the ground state's own method and magnetic order. The moduli are Hill's means for a dense polycrystal at 0 K. They say how a perfect crystal gives at first, and nothing of when it yields or breaks. Our DFT code, VASP or ABINIT gives the forces and stresses, and our own scripts fit the constants to them. Outside our DFT code they also relax the atoms, and they correct VASP's stress for its cutoff."}, "notes": ["VASP strained the relaxed crystal, in r²SCAN."], "structure": {"cell": {"a": 6.103}, "sites": [["Au", "4a", 0, 0, 0], ["Ga", "8c", 0.25, 0.25, 0.25]], "relaxed_in": "r²SCAN", "starting_structure": "a measured one from the Crystallography Open Database"}, "values": {"bulk_modulus_in_GPa": 87, "shear_modulus_in_GPa": 19, "Young's_modulus_in_GPa": 53}, "notes_on_the_results": {"notes": ["Elastic constants in GPa (atoms relaxed under strains of about 2%): C₁₁ = 102, C₁₂ = 78.7, C₄₄ = 26.1.", "A polycrystal, by Hill's mean: bulk modulus 86.6 GPa, shear modulus 19.0 GPa, Young's modulus 53.0 GPa, Poisson's ratio 0.40."]}, "run_times": {"this_calculation": ["The learned potential PET-OMat, finite-difference Hessian to precondition DFT's relaxation, 2 runs (3 atoms): 11 s each on 4 vCPUs (AMD EPYC).", "VASP, r²SCAN relaxation in a fixed cell for the elastic constants, 2 runs (3 atoms, 17×17×17 k-mesh, 3 steps): 12 to 16 min each on 16 vCPUs (AMD EPYC).", "Together these used 7.5 vCPU-hours."]}}